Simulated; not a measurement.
{"formula": "BaTbAgS3", "space_group": "C2/m", "property": "relaxed structure and formation energy", "method": {"name": "r²SCAN+rVV10", "program": "our DFT code", "known_error": "On compounds with a large volume per atom in our tests, it missed measured formation enthalpies by 0.06 eV per atom and volumes by 1.7% on average. Its competing phases and elements may have used any of our builds. Put on one zero, their energies agreed within 0.13 meV per atom in nine of ten, but about one magnetic run in fifty ended in another state."}, "notes": ["A learned potential took the relaxation's first steps, and DFT finished it. No distortion of lower symmetry was looked for, except any that an order of spins or orbitals brings, so the crystal may be unstable against one.", "The hull is built from a list of measured and predicted phases of these elements, in the same method. Most of those were relaxed by a learned potential and then loosely by DFT, which in a few left the potential's cell as it was.", "A label such as S1 counts that element's sites, in the structure's order.", "A real form can lie above another if it is made at high pressure or temperature. DFT can also misrank two forms, as r²SCAN puts rutile above anatase, and hcp Co above bcc.", "Tb is calculated as trivalent, with its 4f electrons held in the core, so their moment and levels are left out. Its PAW file is pslibrary's, regenerated with an added f projector that was set by agreement with VASP.", "Holding 4f in the core leaves false steps in formation energy from one lanthanide to the next. The energy above the hull mostly cancels these steps. A frozen 4f shell overstates the lanthanides' contraction. In our r²SCAN tests against measured cells, insulators' volumes were typically 2% too large with Pr or Nd and 1 to 2% too small with Dy to Tm, against 0.5% too large with Y, La or Lu.", "r²SCAN+rVV10 puts Cu's and Ag's filled d levels too high, so such a compound's gap is typically 0.6 to 1.1 eV too narrow, and can close."], "structure": {"cell": {"a": 17.476, "b": 4.049, "c": 8.521, "beta": 102.96}, "sites": [["Ag", "4i", 0.0196, 0, 0.7099], ["Ba", "4i", 0.3649, 0, 0.929], ["Tb", "4i", 0.3364, 0, 0.4178], ["S", "2a", 0, 0, 0], ["S", "2d", 0, 0.5, 0.5], ["S", "4i", 0.1736, 0, 0.368], ["S", "4i", 0.1768, 0, 0.8058]], "relaxed_in": "r²SCAN+rVV10", "before_relaxation": {"source": "a calculated one from the Materials Project", "space_group": "C2/m", "cell": {"a": 17.702, "b": 4.094, "c": 8.634, "beta": 103.05}, "sites": [["Ag", "4i", 0.0163, 0, 0.7086], ["Ba", "4i", 0.3649, 0, 0.9307], ["Tb", "4i", 0.3361, 0, 0.4183], ["S", "2a", 0, 0, 0], ["S", "2d", 0, 0.5, 0.5], ["S", "4i", 0.1746, 0, 0.3697], ["S", "4i", 0.1759, 0, 0.802]]}}, "values": {"formation_energy_eV_per_atom": -1.91, "energy_above_hull_meV_per_atom": 21, "band_gap_eV": 1.18, "gap_is_direct": false, "least_direct_gap_eV": 1.22, "density_g_per_cm3": 5.65, "volume_Å3_per_atom": 24.49, "magnetic_order_without_4f_moments": "none", "dimensions_of_bonding": 3, "is_polar": false, "nearest_neighbours_Å": {"Ag–S": 2.57, "Tb–S": 2.75, "Ba–S": 3.07}, "neighbours": {"Ag": "5 S (4 at 2.57 to 2.68 and 1 at 3.29 Å) [distorted AgS₅ trigonal bipyramid]", "Ba": "7 S at 3.07 to 3.24 Å", "Tb": "6 S at 2.75 to 2.79 Å [TbS₆ octahedron, angles 83 to 95°]", "S1": "2 Ag at 2.57 Å (180° apart) and 4 Ba at 3.07 Å", "S2": "4 Ag at 2.67 Å and 2 Tb at 2.79 Å", "S3": "3 Tb (2 at 2.76 and 1 at 2.78 Å), 2 Ba at 3.19 Å and 1 Ag at 3.29 Å", "S4": "1 Ag at 2.68 Å, 2 Tb at 2.75 Å and 3 Ba (1 at 3.22 and 2 at 3.24 Å)"}, "shortest_distances_of_other_pairs_Å": {"Ag–Ag": 3.49, "Ag–Tb": 3.58, "Ag–Ba": 3.85}, "lowest_mixture_of_other_formulas": [{"formula": "BaTb2S4", "space_group": "Pnma", "share_of_atoms": 0.467, "formation_energy_eV_per_atom": -2.508, "structure_is_from": "the Materials Project"}, {"formula": "Ba2TbAg5S6", "space_group": "C2/m", "share_of_atoms": 0.467, "formation_energy_eV_per_atom": -1.251, "structure_is_by_analogy": true}, {"formula": "BaS", "space_group": "Fm-3m", "share_of_atoms": 0.067, "formation_energy_eV_per_atom": -2.448, "structure_is_from": "the Materials Project"}], "energy_above_that_mixture_meV_per_atom": 7}, "notes_on_the_results": {"notes": ["Through its 5 S, Ag shares edges with 1 Ag, 4 Ba and 4 Tb, and corners with 5 Ag (Ag–S–Ag 99 to 180°), 1 Ba and 1 Tb. Through its 7 S, Ba shares faces with 2 Ba, edges with 4 Ag, 3 Ba and 4 Tb, and corners with 1 Ag, 2 Ba and 4 Tb. Through its 6 S, Tb shares edges with 4 Ag, 4 Ba and 4 Tb, and corners with 1 Ag, 4 Ba and 1 Tb (Tb–S–Tb 180°).", "The formation energy is relative to fcc Ag, bcc Ba, hcp Tb (taken without spin, though weak 5d moments would lower that metal by about 20 meV per atom in r²SCAN with 4f frozen) and orthorhombic S₈.", "The crystal lies 21 meV per atom above another structure of this formula, one from OQMD in space group Cmcm. That structure has a formation energy of −1.931 eV per atom and 24.1 Å³ per atom, and is listed with 24 atoms in its primitive cell. On its own mesh of k-points, that structure's gap is 1.9 eV in r²SCAN+rVV10.", "The relaxed crystal is itself among the listed phases, one from the Materials Project, and the Materials Project or the COD lists a sample in its space group.", "No moments survive from a start with parallel spins.", "The band gap is indirect, from Γ to the zone-boundary point k = (1, 0, 0). The least direct gap lies at the zone-boundary point k = (1, 0, 0). Here k is in the reciprocal axes of the conventional cell."]}, "run_times": {"relaxation_and_ground_state": ["Our DFT code, r²SCAN+rVV10 single point (12 atoms, 36 k-points, spin-polarised): 15 s on 4 vCPUs (AMD EPYC).", "Our DFT code, r²SCAN+rVV10 single point (12 atoms, 162 k-points): 9 s on 16 vCPUs (AMD EPYC).", "Our DFT code, r²SCAN+rVV10 relaxation (12 atoms, 36 k-points, 5 steps): 9 s on 16 vCPUs (AMD EPYC).", "Our DFT code, r²SCAN+rVV10 single point with band energies (12 atoms, 36 k-points, bands at 86 k-points): 11 s on 16 vCPUs (AMD EPYC).", "Our DFT code, r²SCAN+rVV10 single point with band energies (12 atoms, 36 k-points, bands at 10 k-points): 13 s on 4 vCPUs (AMD EPYC).", "Together these used 9.6 vCPU-minutes."]}}